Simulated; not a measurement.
{"formula": "NaNpTiO6", "space_group": "P-31c", "property": "effective masses", "method": {"name": "r²SCAN without spin–orbit coupling or phonons, as the bare bands' conductivity masses, averaged over each edge's carriers at 300 K", "program": "The DFT code and BoltzTraP2 26.3.1"}, "notes": ["A carrier's mass is the harmonic mean over directions.", "The distance to the next band is the least at one k-point, among the states within 0.1 eV of the edge.", "A density-of-states mass gives the effective density of states at 300 K, and can lie under the conductivity mass where a band isn't parabolic.", "Values are capped at 50 mₑ. A heavier mass is only rough, and the interpolation's noise can make it far too light.", "In reality an actinide's 5f bands are much changed by spin–orbit coupling and by correlation, which are left out, so the figures for any edge that is made of them are only a rough guide.", "Coordinates of k are in the reciprocal axes of the conventional cell.", "The remaining notes are on the crystal's structure and ground state.", "Where empty 5f levels set the gap, that in r²SCAN can be far narrower than a hybrid functional's, and we haven't tested it against measurement.", "With spin–orbit coupling a gap in r²SCAN is usually too narrow, so it needn't be nearer the real one than the gap without."], "caution": "Some of these results are doubtful; see the notes after them.", "structure": {"cell": {"a": 5.359, "c": 9.863}, "sites": [["Na", "2b", 0, 0, 0], ["Np", "2c", "1/3", "2/3", 0.25], ["Ti", "2d", "2/3", "1/3", 0.25], ["O", "12i", 0.0062, 0.3768, 0.6443]], "relaxed_in": "r²SCAN", "starting_structure": "a calculated one from the Alexandria database"}, "values": {"electron_mass_mₑ": 41, "electron_masses_by_direction_mₑ": {"in the ab plane": 36, "along c": "over 50"}, "electron_density_of_states_mass_mₑ": 18, "effective_density_of_conduction_states_at_300_K_per_cm3": 1.9e+21, "conduction_bottom_at": "Γ", "distance_to_the_next_conduction_band_eV": 0.0, "hole_mass_mₑ": 3.1, "hole_masses_by_direction_mₑ": {"in the ab plane": 2.4, "along c": 7.2}, "hole_density_of_states_mass_mₑ": 12, "effective_density_of_valence_states_at_300_K_per_cm3": 1.1e+21, "valence_top_at": "near k = (0.41, 0.18, 0.12)", "distance_to_the_next_valence_band_eV": 0.0}, "ground_state": {"method": "r²SCAN", "program": "dft", "energy_above_hull_meV_per_atom": 99, "magnetic_order": "none"}, "notes_on_the_results": {"notes": ["Electrons, whose edge lies at Γ: 35.7 mₑ in the ab plane and 57 along c, with a harmonic mean of 40.8. Their density-of-states mass, with all bands and valleys, is 17.9 mₑ. At the edge's own wavevector, the next band lies 0.05 eV higher. Among the states within 0.1 eV of the edge, that vertical distance falls to zero.", "The valence band comes within 0.02 eV of its top at Γ too.", "The gap of these bands, 1.43 eV, is well under HSE06's with spin–orbit coupling, 2.74, so their edges may be other states than the real ones, or have other shapes."], "on_the_method": {"known_error": "We have no test on bands as narrow as its electrons' and holes', whose masses depend strongly on the functional, and whose real carriers often hop as small polarons."}}, "run_times": {"this_property": ["r²SCAN single point with band energies, 2 runs (18 atoms, 48 k-points): 10 s (bands at 1 k-point) and 11 s (bands at 40 k-points) on 4 vCPUs.", "r²SCAN single point with band energies, 4 runs (18 atoms, 48 k-points): from 15 s (bands at 320 k-points) to 30 s (bands at 213 k-points) on 16 vCPUs, summing to 91 s.", "BoltzTraP2, band interpolation and Boltzmann transport (18 atoms, 6 bands, 317 irreducible k-points): 8 s on 4 vCPUs (Intel Xeon).", "Together these used 26 vCPU-minutes."]}}